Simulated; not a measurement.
{"formula": "TiRuIrPt", "space_group": "Pmmm", "property": "optical response and colour of a metal", "method": {"name": "r²SCAN", "program": "dft", "known_error": "In our tests on 21 metals, its reflectance near 633 nm missed the measured one by 4 percentage points in the median, but by 19 to 28 in copper, TiN and AuAl₂, and in an earlier test by 38 in VN."}, "notes": ["The spectrum is that of independent particles, without local fields or spin–orbit coupling. The free electrons' damping isn't calculated, but taken as 0.1 eV. The transitions between bands are smeared by 0.1 eV, and their lifetimes, which would smooth peaks and dips, are left out.", "A reflectance is a flat surface's at normal incidence, and the colour is that of its mirror reflection in daylight. They and ε are means over polarisations. The film is free-standing and has that mean ε, and the sunlight is AM1.5G. The sphere is far smaller than the wavelength, and a value for a range is a mean over photon energy.", "The lowest plasmon is taken as the first energy at which ε₁ rises through zero with an ε₂ under 2, or under 5 if that zero is sharp. The strongest peak of energy loss can lie far higher. Over 8 eV ε₁ often grazes zero, so the plasmon can be many eV wide, and another zero could have counted. Its energy hasn't been tested against measurement."], "structure": {"cell": {"a": 3.838, "b": 3.849, "c": 3.888}, "sites": [["Ti", "1a", 0, 0, 0], ["Ru", "1f", 0.5, 0.5, 0], ["Ir", "1d", 0.5, 0, 0.5], ["Pt", "1g", 0, 0.5, 0.5]], "relaxed_in": "r²SCAN", "starting_structure": "a calculated one from the Alexandria database"}, "values": {"unscreened_plasma_energy_of_free_electrons_eV": 5.84, "least_unscreened_plasma_energy_over_polarisations_eV": 5.03, "polarisation_of_plasmon_and_onset": "along c", "lowest_plasmon_eV": 12.28, "interband_onset_eV": null, "reflectance_percent": {"450 nm": 66, "550 nm": 64, "633 nm": 62, "650 nm": 61}, "permittivity_at_633_nm": {"ε1": 15, "ε2": 45}, "interband_ε2": {"0.5 eV": 50, "0.75 eV": 29, "1 eV": 33, "1.25 eV": 29, "1.5 eV": 31, "2 eV": 45, "3 eV": 34, "5 eV": 7.9}, "colour_CIELAB": {"L*": 84, "a*": -1, "b*": -2, "C*": 2}, "sunlight_absorbed_by_an_opaque_piece_percent": 36, "daylight_through_a_10_nm_film_percent": 8, "width_of_hyperbolic_range_eV": 0.0, "absorption_of_a_small_sphere_in_water_um2_per_um3": {"400 to 700 nm": 6.2, "700 to 1350 nm": 3.5}, "mean_interband_ε2_from_800_to_2500_nm": 32}, "ground_state": {"method": "r²SCAN", "program": "dft", "energy_above_hull_meV_per_atom": 29, "magnetic_order": "none"}, "notes_on_the_results": {"notes": ["The free electrons' plasma energy is 5.84 eV (5.0 along a, 6.1 along b and 6.3 along c). The plasmon is given for light polarised along c, where the crystal conducts best. That polarisation's ε₁ first rises through zero at 1.37 eV, but with an ε₂ of 25 that is too damped to count as a plasmon. The lowest zero that is sharp, or has little loss, is the plasmon at 12.28 eV.", "Up to 8 eV, the mean ε₂ of the transitions between bands has a local peak of 46 at 2.2 eV. For light polarised along c, the ε₂ of the transitions between bands is already over 1 at 0.3 eV, the lowest energy that is looked at, so no onset is given. A clear window, in which it stays under 1 just above the plasmon, is looked for only where the plasmon lies under 5 eV.", "At 633 nm, depending on the polarisation, it reflects 66% along a, 63% along b and 57% along c, a contrast of 9 points.", "The absorption of a small sphere of it in water has no strong, clear peak between 0.5 and 5 eV, but rises to 49 μm² per μm³ by 5 eV. The sphere's plasmon needs ε₁ near −3.5 and a small ε₂.", "From 0.85 eV to 1.37 eV, ε₁ is negative for one polarisation and positive for another, and that is the widest of several such stretches. But to count as hyperbolic it has to be larger in size than ε₂ in both, and no such range is 0.05 eV wide. Within that stretch it comes nearest at 1.00 eV, where ε is 14 + 26i along a, −1.3 + 48i along b and −19 + 36i along c."]}, "run_times": {"this_property": ["r²SCAN single point with independent-particle optics (4 atoms, 1,024 k-points, 72 bands, k·p interpolation between the k-points): 58 s on 4 vCPUs (AMD EPYC)."]}}